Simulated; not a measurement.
{"formula": "ScNi2P2", "space_group": "I4/mmm", "property": "surface energy and work function", "of": {"face": "(1 0 1)", "termination": "P, with Ni at 0.45 Å beneath it as cut"}, "method": {"name": "r²SCAN on a slab", "program": "dft", "known_error": "In our r²SCAN tests, work functions were 0.2 eV too low on average and up to 0.7 (37 faces of 16 crystals), and five elements' mean surface energies within 21% of measurement; compounds' are untested."}, "notes": ["The slab has no spin, so any moment that Ni would take up at the face is left out.", "The surface stress is rough: in our test on one face of a metal, it went from 0.8 to 1.9 N/m with the mesh and the thickness.", "The slab is bare and stoichiometric. A learned potential (PET-OMat) chose its cut and starting positions, from which r²SCAN relaxed it. A reconstruction may have been missed, and no other thickness was tried."], "values": {"surface_energy_J_per_m2": 1.62, "work_function_eV": 5.09, "tensile_surface_stress_averaged_over_directions_N_per_m": 1.7, "outer_atoms_move_out_from_slab_middle_A": {"P": -0.04}}, "structure": {"cell": {"a": 3.738, "c": 9.235}, "sites": [["Sc", "2a", 0, 0, 0], ["Ni", "4d", 0, 0.5, 0.25], ["P", "4e", 0, 0, 0.3807]], "relaxed_in": "r²SCAN", "starting_structure": "a calculated one from the Open Quantum Materials Database", "slab": {"atoms": 25, "thickness_A": 17.3, "surface_cell": {"a": 3.74, "b": 5.32, "gamma": 110.6}}}, "ground_state": {"method": "r²SCAN", "program": "dft", "energy_above_hull_meV_per_atom": 6, "magnetic_order": "none"}, "notes_on_the_results": {"notes": ["The cut breaks 21.5 Sc–P (2.86 Å), 10.7 Ni–Ni (2.64 Å), 10.7 Ni–P (2.22 Å), 10.7 Sc–Ni (2.97 Å) and 5.4 P–P (2.20 Å) bonds per nm², for the two new faces together."]}, "run_times": {"this_property": ["The learned potential PET-OMat, first guess at the structure, which DFT may not use (5 atoms): 8 s on 4 vCPUs (Intel Xeon).", "The learned potential PET-OMat, screening and relaxations of candidate slabs, 3 runs (at most 112 atoms): from 24 s (1 face) to 2.0 min (12 faces) on 16 vCPUs, summing to 3.2 min.", "r²SCAN relaxation in a fixed cell, 3 runs (cell with vacuum): from 29 s (30 atoms, 50 k-points, 4 steps) to 49 s (30 atoms, 50 k-points, 5 steps) on 16 vCPUs, summing to 1.8 min.", "r²SCAN single point, 4 runs: from 16 s (10 atoms, 1,800 k-points) to 43 s (30 atoms, 120 k-points, cell with vacuum) on 16 vCPUs (AMD EPYC), summing to 1.9 min.", "r²SCAN single point, 2 runs (5 atoms): 55 s (4,275 k-points) and 2.3 min (3,360 k-points) on 4 vCPUs (Intel Xeon).", "Together these used 2.1 vCPU-hours.", "These runs were for 3 cuts of its faces together."]}}